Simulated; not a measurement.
{"reaction": "FeBr → Fe + Br", "what": "Loss of Br from iron monobromide as a radical, in the gas", "about": "Each species is calculated as one uncharged molecule in vacuum, in its lowest form found, whatever its form in a real solid, liquid or vapour. Molecules are chosen to fill series, and some have never been made.", "series": ["Loss of Br from MBr as a radical, in the gas", "Loss of X from FeX as a radical, in the gas", "Loss of Br from FeBrₙ as a radical, in the gas"], "method": {"program": "The DFT code, in Gaussian basis sets, with all electrons and scalar relativity (X2C).", "structures": "Shapes, conformers and spins were searched with the learned potential OrbMol-v2. The lowest few of each spin were then relaxed in PBE0-D3(BJ), which also gave the harmonic vibrations. That used x2c-TZVPPall on C and H, and the energies' basis on other atoms.", "energies": "Single points on those structures, each with a search for lower electronic states, in x2c-TZVPPall (quadruple zeta from K on) with added diffuse functions, and with no counterpoise correction. Open shells are unrestricted, and so is a singlet where that lowers it. Each species has the spin that is lowest in ωB97M-V, which is the main method. ωB97M(2) is a double hybrid. Its second-order term can fail badly for a partly filled d shell, above all in the first row.", "CCSD(T)": "On restricted Hartree–Fock orbitals, in x2c-TZVPPall, plus MP2's change on going to x2c-QZVPPall with added diffuse functions. Hf to Hg instead have cc-pwCVTZ-PP and cc-pwCVQZ-PP, with core potentials. The valence is correlated, with any shells just under it, and the rest is frozen. It isn't extrapolated to a complete basis.", "thermal_terms": "An ideal gas at 1 bar, of rigid rotors with PBE0-D3(BJ)'s unscaled harmonic vibrations. The entropy of modes under about 100 cm⁻¹ is damped by Grimme's formula. Only one conformer counts, so entropies and free energies of floppy molecules are rough. All the methods share these terms, and the spin–orbit shift.", "charges_and_bond_orders": "Intrinsic charges and spin populations come from the DFT code's own form of intrinsic atomic orbitals, and bond orders are Wiberg–Mayer indices in similar orbitals.", "spin_orbit_coupling": "Only degenerate radicals' first-order lowering is counted, from their PBE0 orbitals, or for a free atom from the DFT code's built-in PBE atom."}, "check_against_measurements": "On 30 measured transition metals' bond enthalpies (nearly all to F, Cl or methyl, and none of them to Zr or Hf), ωB97M-V is off by a mean of 18 kJ/mol (4.8%), and passes the marks that were set beforehand. Its changes between like molecules are 23% off, and 47 of the 49 clear ones have the right sign. The other methods' mean errors are PBE0-D3(BJ) 3.7%, r²SCAN-D4 6.2%, ωB97M(2) 5.3%, CCSD(T) 3.8% on 25. CCSD(T)'s leaves out 1 case with a free Cu atom or opposed spins, withheld by a rule made after this check showed that such values can be far off.", "check_of_the_search": "Of 139 random reactions that were searched again, with 2.5 times the effort and other random starts, 0 of 263 species and 2 of 32 saddles came out over 4 kJ/mol lower. The largest fall in a barrier was 41 kJ/mol (13%). The reaction enthalpies moved by a mean of 0.1 kJ/mol (0.04%). That leaves out 1 whose repeat hadn't ended.", "doubts": ["Some of these results are doubtful; see the notes after them."], "products_less_reactants": {"enthalpy_at_298_K_kJ_per_mol": {"ωB97M-V": 276.3, "PBE0-D3(BJ)": 287.9, "r²SCAN-D4": 314.4, "ωB97M(2)": 290.3, "CCSD(T)": 236.2}, "agreement": "The 5 values agree on its sign. They span 78 kJ/mol, or 28% of ωB97M-V's.", "its_parts_kJ_per_mol": {"ωB97M-V electronic energy": 292.0, "spin–orbit shift": -15.9, "PBE0-D3(BJ) zero-point energy": -1.9, "heating to 298 K": 2.1}, "PBE0-D3(BJ)_entropy_at_298_K_J_per_mol_K": 95, "ωB97M-V_Gibbs_energy_at_1_bar_kJ_per_mol": {"298 K": 248, "500 K": 228, "700 K": 209}, "D3(BJ)_dispersion's_part_of_PBE0's_value_kJ_per_mol": 3.0}, "the_broken_bond_in_PBE0-D3(BJ)": {"ligand": "Br", "distances_Å": {"Fe–Br": 2.243}, "bond_order": 0.81, "relaxed_force_constant_N_per_m": 188, "ligand's_intrinsic_charge_e": -0.54, "ligand's_Bader_charge_e": -0.56, "electronic_energy_to_part_the_unrelaxed_fragments_kJ_per_mol": 301, "their_relaxation_afterwards_kJ_per_mol": {"the rest": 0, "the ligand": 0}}, "ceilings_on_the_rate": {"method": "A rough ceiling, as no path was searched: the equilibrium constant, times the rate at which the two products would rejoin if every collision of hard spheres 5 Å across did so, and at most kT/h. A barrier to rejoining, a change of spin or the need to line up makes the real rate lower, perhaps by powers of ten. It's the forward rate alone, in the high-pressure limit, so a small molecule at a reactor's pressure can be far slower, and a surface far faster. The rates aren't checked against measurements, and an error of 10 kJ/mol changes one 8-fold at 300 °C. The methods share their entropies, whose error can be tenfold too, and isn't in the spread.", "200 °C": {"log10_of_the_rate_per_s": {"ωB97M-V": -15.7, "PBE0-D3(BJ)": -17.0, "r²SCAN-D4": -19.9, "ωB97M(2)": -17.2, "CCSD(T)": -11.2}, "spread_across_methods_in_powers_of_ten": 8.6, "in_ωB97M-V": {"set_by": "the products' parting", "ΔH_kJ_per_mol": 277, "log10_of_the_prefactor_of_exp(−ΔH/RT)_per_s": 14.9}}, "300 °C": {"log10_of_the_rate_per_s": {"ωB97M-V": -10.4, "PBE0-D3(BJ)": -11.4, "r²SCAN-D4": -13.8, "ωB97M(2)": -11.6, "CCSD(T)": -6.7}, "spread_across_methods_in_powers_of_ten": 7.1, "in_ωB97M-V": {"set_by": "the products' parting", "ΔH_kJ_per_mol": 278, "log10_of_the_prefactor_of_exp(−ΔH/RT)_per_s": 14.9}}, "400 °C": {"log10_of_the_rate_per_s": {"ωB97M-V": -6.6, "PBE0-D3(BJ)": -7.5, "r²SCAN-D4": -9.6, "ωB97M(2)": -7.7, "CCSD(T)": -3.5}, "spread_across_methods_in_powers_of_ten": 6.1, "in_ωB97M-V": {"set_by": "the products' parting", "ΔH_kJ_per_mol": 278, "log10_of_the_prefactor_of_exp(−ΔH/RT)_per_s": 14.9}}}, "species": [{"species": "FeBr", "name": "iron monobromide", "formula": "BrFe", "spin": "quartet", "⟨S²⟩_in_ωB97M-V": 4.001, "spins_tried": ["doublet", "quartet", "sextet"], "electronic_energies_of_other_low_spins_over_this_one_kJ_per_mol": {"sextet": {"ωB97M-V": 17.1, "PBE0-D3(BJ)": -15.2, "r²SCAN-D4": -7.4, "ωB97M(2)": 1.2}}, "starts_relaxed": {"by the learned potential": 26, "by DFT, until clearly higher": 3}, "in_PBE0-D3(BJ)": {"bonds_to_the_centre": [{"ligand": "Br", "count": 1, "distances_Å": {"Fe–Br": 2.243}, "bond_order": 0.81, "relaxed_force_constant_N_per_m": 188, "ligand's_intrinsic_charge_e": -0.54}], "centre's_charge_e": {"intrinsic": 0.54, "Bader": 0.56}, "centre's_intrinsic_spin_population": 2.93, "dipole_moment_D": 4.33, "highest_filled_level_eV": -5.58, "orbital_gap_eV": 2.36, "zero_point_energy_kJ_per_mol": 1.9, "entropy_at_298_K_J_per_mol_K": 260, "strongest_harmonic_infrared_bands_[cm⁻¹,km/mol]": [[311, 12]], "atoms_Å": "Fe 0.000 0.000 0.000; Br 0.544 0.680 2.067"}}, {"species": "Fe", "name": "iron atom", "formula": "Fe", "spin": "quintet", "⟨S²⟩_in_ωB97M-V": 6.007, "spins_tried": ["singlet", "triplet", "quintet"], "in_PBE0-D3(BJ)": {"centre's_intrinsic_spin_population": 4.0, "dipole_moment_D": 0.0, "highest_filled_level_eV": -5.48, "orbital_gap_eV": 3.01, "zero_point_energy_kJ_per_mol": 0.0, "entropy_at_298_K_J_per_mol_K": 180, "atoms_Å": "Fe 0.000 0.000 0.000"}}, {"species": "Br", "name": "bromine atom", "formula": "Br", "smiles": "[Br]", "spin": "doublet", "⟨S²⟩_in_ωB97M-V": 0.752}], "notes_on_the_results": {"doubts": ["ωB97M-V's reaction energy is 40 kJ/mol above CCSD(T)'s 252 (both electronic), so the main value is unsure.", "The methods disagree on the spin of FeBr: the sextet is lower in PBE0-D3(BJ) and r²SCAN-D4. Every value is for the quartet.", "CCSD(T) is unsure for FeBr, whose T1 diagnostic is 0.105."]}, "run_times": ["search over shapes, conformers and spins, with the learned potential OrbMol-v2 (2 atoms): 9 s on 4 vCPUs (AMD EPYC).", "PBE0-D3(BJ) relaxations and vibrations, in the DFT code, 3 runs (1 to 2 atoms): 7 to 329 s each on 4 vCPUs (AMD EPYC, Intel Xeon).", "single points in four functionals, with PBE0's charges and bond orders, in the DFT code, 4 runs (1 to 2 atoms): 12 to 88 s each on 4 vCPUs (AMD EPYC, Intel Xeon).", "CCSD(T) in a triple-zeta basis, and MP2 in a quadruple-zeta one, in the DFT code, 3 runs (1 to 2 atoms): 4 to 76 s each on 4 vCPUs (AMD EPYC).", "PBE0-D3(BJ) single points of the two unrelaxed fragments, in the DFT code (1 atoms): 8 s on 4 vCPUs (AMD EPYC)."]}